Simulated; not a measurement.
{"formula": "CsAgMgBr4", "space_group": "P2_1/m", "property": "band gap", "method": {"name": "HSE06, without phonons or spin–orbit coupling, but for the values that name the coupling", "program": "dft", "known_error": "In our tests on 80 compounds of Cu or Ag, HSE06 missed the measured gap by 0.35 eV on average, and was usually too narrow."}, "notes": ["Coordinates of k are in the reciprocal axes of the conventional cell."], "caution": "The crystal's structure or ground state is in some doubt; see the notes after the results.", "values": {"band_gap_eV": 3.97, "gap_type": "indirect, but nearly direct", "valence_top_at": "zone-boundary point k = (0.5, 0, 0)", "conduction_bottom_at": "Γ", "least_direct_gap_eV": 4.0, "least_direct_gap_at": "Γ", "band_gap_with_spin_orbit_eV": 3.96}, "structure": {"cell": {"a": 6.48, "b": 7.488, "c": 10.178, "beta": 113.72}, "sites": [["Cs", "2e", 0.1549, 0.25, 0.422], ["Ag", "2e", 0.3449, 0.25, 0.9797], ["Mg", "2e", 0.6752, 0.25, 0.8149], ["Br", "2e", 0.7732, 0.25, 0.6038], ["Br", "2e", 0.9923, 0.25, 0.0516], ["Br", "4f", 0.402, -0.0009, 0.7894]], "relaxed_in": "r²SCAN+rVV10", "starting_structure": "a calculated one from the Alexandria database"}, "ground_state": {"method": "r²SCAN+rVV10", "program": "dft", "energy_above_hull_meV_per_atom": 72, "band_gap_eV": 3.22, "magnetic_order": "none"}, "notes_on_the_results": {"notes": ["The gap with spin–orbit coupling is HSE06's, less the 0.01 eV that the coupling takes from the gap in r²SCAN on this structure.", "The remaining notes are on the crystal's structure and ground state.", "The crystal's relaxation moved far from the starting structure."]}, "run_times": {"this_property": ["HSE06 single point with band energies (14 atoms, 12 k-points, bands at 5 k-points): 18 s on 16 vCPUs (Intel Xeon).", "r²SCAN single point (14 atoms, 24 k-points): 15 s on 4 vCPUs (Intel Xeon).", "r²SCAN single point (14 atoms, 90 k-points): 11 s on 16 vCPUs (Intel Xeon).", "r²SCAN single point with band energies (14 atoms, 24 k-points, bands at 81 k-points): 10 s on 16 vCPUs (Intel Xeon).", "r²SCAN single point with band energies (14 atoms, 24 k-points, bands at 21 k-points): 23 s on 4 vCPUs (Intel Xeon).", "r²SCAN+SOC single point with band energies (14 atoms, 24 k-points, with a search for the band edges over many further k-points): 11 s on 16 vCPUs (AMD EPYC).", "Together these used 16 vCPU-minutes.", "Of these, the runs added for a study of the band edges with spin–orbit coupling (methods run: r²SCAN, r²SCAN+SOC) used 11 vCPU-minutes.", "A calculation may also rest on runs that weren't added for it."]}}